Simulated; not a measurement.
{"formula": "TlBH4", "space_group": "F-43m", "property": "refractive index and optical absorption", "method": {"name": "r²SCAN by independent particles, moved to HSE06's gap, without excitons, local fields, phonons or spin–orbit coupling", "program": "dft", "known_error": "In our tests on 54 crystals with direct gaps over 1.2 eV, it missed the refractive index measured below the gap by 3% on average, while Abbe numbers were about a quarter too high, and absorption near the edge was often only half the measured."}, "notes": ["If p, d or f levels of Tl form a band edge, spin–orbit coupling mixes them, which can brighten a weak or forbidden transition, though not one that parity forbids.", "The onsets share the error of HSE06's gap. In our tests on 56 compounds of Tl, Pb or Bi, HSE06 without spin–orbit coupling missed the measured gap by 0.5 eV on average, and was usually too wide.", "The remaining notes are on the crystal's structure and ground state.", "The gap in r²SCAN is typically 20 to 30% too narrow, by our tests.", "With spin–orbit coupling a gap in r²SCAN is usually too narrow, so it needn't be nearer the real one than the gap without."], "caution": "Some of these results are doubtful; see the notes after them.", "structure": {"cell": {"a": 6.784}, "sites": [["Tl", "4a", 0, 0, 0], ["B", "4b", 0.5, 0.5, 0.5], ["H", "16e", 0.3955, 0.3955, 0.3955]], "relaxed_in": "r²SCAN", "starting_structure": "a calculated one, made by putting other elements into a structure from the Materials Project or the Crystallography Open Database and relaxing it with the learned potential PET-OMat"}, "values": {"refractive_index_at_long_wavelengths": 1.89, "electronic_permittivity": 3.56, "refractive_index_at_589_nm": 1.94, "abbe_number": 24, "onset_of_direct_absorption_at_1_per_μm_eV": 4.89, "onset_above_band_gap_eV": 0.01, "onset_of_direct_absorption_at_10_per_μm_eV": 5.14, "direct_absorption_at_589_nm_per_μm": 0, "efficiency_of_an_ideal_solar_cell_0.5_μm_thick_by_direct_absorption_percent": 0.0}, "ground_state": {"method": "r²SCAN", "program": "dft", "energy_above_hull_meV_per_atom": 8, "magnetic_order": "none"}, "notes_on_the_results": {"notes": ["Every transition is moved up by 0.57 eV, which makes the least direct gap 4.89 eV, as in HSE06. That is also its band gap.", "The transition across r²SCAN's least direct gap, at L, is weak: its Kane energy 2|p|²/m is 0.72 eV, as a mean over polarisations. The first transition at that point whose mean Kane energy is 1 eV or more lies 1.21 eV higher.", "Up to 12 eV, the mean ε₂, smoothed by 0.1 eV, has peaks of 2.2 at 5.5 eV, 11 at 6.7 eV and 5.2 at 9.2 eV.", "Spin–orbit coupling, which is left out, narrows the least direct gap by 0.37 eV, and may move the onsets by as much."]}, "run_times": {"this_property": ["HSE06 single point (6 atoms, 4×4×4 k-mesh): 12 s on 16 vCPUs (Intel Xeon).", "r²SCAN single point with independent-particle optics (6 atoms, 6×6×6 k-mesh, 28 bands, k·p interpolation between the k-points): 16 s on 4 vCPUs (Intel Xeon).", "r²SCAN single point with independent-particle optics (6 atoms, 6×6×6 k-mesh, 1 k-point for the optics, 11 empty bands): 5 s on 4 vCPUs (Intel Xeon).", "Together these used 4.6 vCPU-minutes."]}}